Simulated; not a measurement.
{"formula": "HgCdTe2", "space_group": "R3m", "property": "dielectric response", "method": {"name": "r²SCAN perturbation theory for the field, and r²SCAN+rVV10 finite displacements for the vibrations, at 0 K", "program": "dft", "known_error": "In our tests against measurements, in r²SCAN, electronic permittivities were typically 5% off (81 crystals)."}, "notes": ["The remaining notes are on the crystal's structure and ground state.", "With spin–orbit coupling a gap in r²SCAN+rVV10 is usually too narrow, so it needn't be nearer the real one than the gap without."], "caution": "Some of these results are doubtful; see the notes after them.", "values": {"static_permittivity": null, "electronic_permittivity": null, "ionic_permittivity": null, "refractive_index": null, "principal_refractive_indices": null, "birefringence": null, "reflectance_below_the_gap": null, "electronic_polarisability_Å3_per_formula_unit": null, "static_permittivity_tensor": null, "electronic_permittivity_tensor": null, "born_charges_e": null, "infrared_active_frequencies_cm-1": null, "permittivity_that_each_adds": null, "other_optical_frequencies_cm-1": null, "highest_polar_longitudinal_frequency_cm-1": null}, "structure": {"cell": {"a": 4.615, "c": 22.559}, "sites": [["Hg", "3a", 0, 0, 0], ["Cd", "3a", 0, 0, 0.4996], ["Te", "3a", 0, 0, 0.1254], ["Te", "3a", 0, 0, 0.6249]], "relaxed_in": "r²SCAN+rVV10", "starting_structure": "a calculated one from the Materials Project"}, "ground_state": {"method": "r²SCAN+rVV10", "program": "dft", "energy_above_hull_meV_per_atom": 4, "magnetic_order": "none"}, "notes_on_the_results": {"notes": ["The numbers that follow are only as calculated, and are too unsure to count as results. In r²SCAN+rVV10 the least direct gap is only 0.17 eV, which is too small for us to rely on the response to a field.", "Electronic permittivity ε∞, with the ions held: 11.82 in the plane of a and b and 10.95 along c, with a mean of 11.53. Well below the gap and above the vibrations, the mean gives a refractive index of 3.395, and the birefringence is 0.129, with the lower index for a field along c.", "Born charges in e, as means over directions: Hg +2.93, Cd +2.29, Te1 −2.42, Te2 −2.80.", "Static permittivity, with the ions free and the cell held: 17.7 in the plane of a and b and 15.7 along c, with a mean of 17.0. Of the 5.48 that the ions add to the mean permittivity, 2.53 comes from the vibration at 112 cm⁻¹ (kinetic energy 66% Te and 32% Hg), 1.08 from that at 124 cm⁻¹ (64% Te and 27% Cd) and 0.72 from that at 144 cm⁻¹ (51% Te and 49% Cd). The lowest vibration that adds 0.1 or more is at 21 cm⁻¹ (38% Te, 33% Hg and 29% Cd), and adds 0.67. The polar vibrations' mean frequency, weighted by what each adds and taken over inverse squares, is 54 cm⁻¹.", "Optical vibrations at Γ, without the longitudinal shift, in cm⁻¹: 21* (×2), 89*, 112* (×2), 124*, 144*, 144* (×2). Those marked * are infrared-active. The lowest optical vibration's kinetic energy is 38% Te, 33% Hg and 29% Cd, and the highest one's 51% Te and 49% Cd. With the field that a long polar wave brings, the highest frequency in any direction is 154 cm⁻¹.", "Spin–orbit coupling closes the gap in r²SCAN+rVV10, so these values, which leave it out, may be far off.", "The remaining notes are on the crystal's structure and ground state.", "In r²SCAN+rVV10, a gap as narrow as this crystal's is often half the real one, or less."]}, "run_times": {"this_property": ["r²SCAN+rVV10 finite-difference Γ-point phonons with their ground state (4 atoms, 256 k-points): 87 s on 16 vCPUs (AMD EPYC).", "r²SCAN DFPT permittivity and Born charges with their ground state (4 atoms, 256 k-points, 864-point k-mesh for the field's response in a reduced basis): 99 s on 16 vCPUs (AMD EPYC).", "Together these used 50 vCPU-minutes."]}}